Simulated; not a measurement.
{"material": "amorphous Hf₇₄Ti₁₈Si₈ oxide", "family": "amorphous high-κ oxides", "design": {"base": "Hf", "second": "Ti", "second_percent": 18, "third": "Si", "third_percent": 8, "fourth": null, "fourth_percent": 0, "nitrogen": 0}, "nominal_atomic_percent": {"Hf": 24.67, "O": 66.67, "Si": 2.67, "Ti": 6.0}, "method": "One cell of this glass, which learned potentials quenched from the melt and DFT then relaxed. One cell's values scatter about the glass's. Springs kept the hot anions from pairing. So fast a quench leaves more disorder than a real glass has, and the composition may really crystallise or unmix. VASP then calculated the cells in r²SCAN+rVV10 at one k-point, without spin. A cell counts as relaxed if no force is over 0.15 eV/Å. A learned potential proposes how the ions follow a strain or a field, and directions in which it slides are pinned. That can leave one cell's modulus a fifth too high. The moduli are Voigt's averages, an upper bound. Neighbours are counted within 1.32 times the cation's usual distance to its three nearest anions, and their means are over the cations. The mean bond length averages each kind of bond's median. The formation energy is from the elements' crystals and molecules, whose runs had their own cutoff and k-meshes, with no correction. The electrons' responses are plain r²SCAN's. The spectrum is of independent electrons on a finer mesh, with the empty bands raised by HSE06's shift. Tauc's line is fitted where α is 30,000 to 200,000 per cm, and no gap is given where it ends well below the cells' lowest transitions. The index is at 633 nm, from ε∞ in a finite field, with that spectrum's dispersion.", "check_against_measurements": {"summary": "Against measurements on dense films and bulk glasses of oxides and oxynitrides, this method's mean error, and its root-mean-square error in a change, were: density 1% low and 5% (45 cases); Young's modulus 18% low and 21% (29 cases); index 1% high and 3% (34 cases); dielectric constant κ 3% low and 37% (76 cases); Tauc gap 13% low and 23% (31 cases, and 1 with no value). Over amorphous materials of all sorts, they were 1% high and 2% for 50 bond lengths, and 1% high and 13% for 53 coordination numbers. No formation energy or thermal conductivity was compared.", "properties": {"density": {"bar": "met", "least_change_taken_as_resolved": "12%"}, "Young's modulus": {"bar": "missed, with an error in a change of 21% (23% among films), against a bar of 11% and 64% for predicting no change", "least_change_taken_as_resolved": "26%"}, "refractive index": {"bar": "missed, with an error in a change of 4.1% among films, against a bar of 3.5% and 19% for predicting no change", "least_change_taken_as_resolved": "7%"}, "dielectric constant κ": {"bar": "missed, with an error in a change of 37% (45% among films), against a bar of 15% and 90% for predicting no change", "least_change_taken_as_resolved": "57%"}, "Tauc gap": {"bar": "missed, with an error in a change of 23%, against a bar of 9% and 39% for predicting no change", "least_change_taken_as_resolved": "26%"}, "mean bond length": {"bar": "missed, with an error in a change of 2.7% among films, against a bar of 2% and 22% for predicting no change", "least_change_taken_as_resolved": "4%"}, "mean coordination number": {"bar": "missed, with an error in a change of 13% (15% among films), against a bar of 10% and 69% for predicting no change", "least_change_taken_as_resolved": "17%"}}}, "atoms_in_the_cell": {"Hf": 24, "O": 66, "Si": 3, "Ti": 6}, "density_g_per_cm3": 7.81, "youngs_modulus_gpa": 124.764, "mean_coordination": 5.97, "mean_bond_length_angstrom": 2.041, "formation_energy_ev_per_atom": -3.554, "bulk_modulus_gpa": 104.185, "shear_modulus_gpa": 47.971, "failures": [], "structure_from_the_learned_potential": {"cubic_cell_side_angstrom": 10.736, "positions_angstrom": {"Hf": [[0.854, 7.779, 0.707], [3.32, 4.722, 2.122], [7.11, 6.532, 5.231], [8.684, 6.842, 9.105], [3.884, 9.554, 5.785], [0.531, 3.234, 3.238], [4.87, 0.018, 1.169], [1.085, 7.738, 7.634], [9.294, 0.821, 4.082], [2.949, 2.895, 9.024], [1.476, 10.492, 2.791], [6.104, 4.465, 7.617], [9.098, 2.169, 8.455], [8.997, 2.138, 1.029], [3.152, 5.951, 9.844], [1.244, 0.655, 6.52], [8.651, 9.665, 0.758], [7.199, 9.756, 6.967], [7.36, 3.646, 3.61], [6.225, 1.459, 9.189], [9.839, 8.639, 5.409], [5.978, 8.618, 9.762], [6.303, 7.101, 1.85], [3.62, 5.987, 6.138]], "O": [[2.608, 6.371, 1.047], [7.741, 0.492, 8.155], [7.243, 3.148, 1.646], [0.244, 1.373, 2.422], [4.112, 4.071, 5.711], [3.79, 3.991, 0.094], [0.861, 9.844, 0.815], [6.028, 7.219, 3.798], [8.257, 8.057, 2.137], [3.592, 7.81, 4.818], [4.563, 10.422, 9.807], [5.82, 10.23, 5.36], [9.941, 3.809, 1.638], [10.287, 2.765, 10.107], [0.894, 7.509, 5.251], [4.06, 5.106, 8.173], [7.901, 8.162, 6.041], [5.282, 8.667, 1.14], [7.922, 5.586, 2.722], [5.805, 0.186, 2.868], [5.099, 3.649, 3.259], [7.075, 7.132, 10.591], [7.577, 5.721, 7.923], [10.564, 6.692, 2.122], [3.135, 0.319, 1.925], [1.727, 5.79, 7.046], [7.844, 2.245, 10.106], [9.956, 3.672, 7.437], [9.168, 6.926, 4.385], [2.837, 5.679, 3.892], [10.734, 0.871, 8.161], [4.737, 2.446, 8.306], [6.937, 10.25, 10.68], [1.627, 9.506, 9.047], [1.511, 4.085, 1.606], [5.316, 9.375, 7.697], [5.335, 1.86, 0.308], [5.26, 5.446, 1.437], [9.875, 5.594, 10.195], [1.686, 4.434, 9.526], [9.918, 7.321, 7.54], [0.48, 9.51, 6.674], [2.385, 10.387, 4.738], [4.102, 7.789, 9.538], [1.894, 2.679, 7.214], [7.228, 2.818, 7.735], [0.54, 4.291, 4.967], [1.859, 8.455, 2.516], [0.288, 1.504, 5.02], [9.656, 0.411, 10.548], [7.64, 8.585, 8.6], [7.038, 4.522, 5.385], [1.464, 7.075, 9.573], [8.546, 0.429, 2.172], [2.683, 3.053, 3.578], [5.506, 6.395, 6.466], [9.782, 8.258, 10.534], [3.094, 8.161, 7.171], [9.2, 2.872, 3.729], [4.568, 1.599, 4.85], [6.224, 4.313, 9.723], [3.116, 0.049, 7.249], [10.366, 9.745, 3.775], [7.205, 1.673, 4.449], [8.745, 10.465, 5.677], [2.082, 1.375, 9.969]], "Si": [[4.075, 3.087, 4.42], [5.878, 0.771, 4.332], [9.089, 6.761, 2.776]], "Ti": [[0.771, 4.146, 6.708], [5.756, 3.755, 0.531], [3.448, 9.485, 8.655], [0.199, 4.31, 0.068], [2.052, 7.336, 3.918], [0.713, 0.229, 9.899]]}}, "structure_relaxed_by_dft": {"cubic_cell_side_angstrom": 10.669, "positions_angstrom": {"Hf": [[0.852, 7.78, 0.679], [3.344, 4.631, 2.149], [7.109, 6.435, 5.416], [8.563, 6.732, 8.993], [3.871, 9.499, 5.769], [0.515, 3.236, 3.233], [4.839, 0.017, 1.158], [1.065, 7.676, 7.674], [9.204, 0.824, 4.056], [2.94, 2.925, 8.916], [1.421, 10.491, 2.794], [5.955, 4.353, 7.492], [9.041, 2.114, 8.457], [8.956, 2.151, 1.056], [3.18, 5.891, 9.86], [1.256, 0.662, 6.421], [8.727, 9.612, 0.715], [7.171, 9.708, 6.92], [7.291, 3.666, 3.568], [6.193, 1.452, 9.133], [9.821, 8.563, 5.372], [5.966, 8.555, 9.731], [6.307, 7.048, 1.898], [3.518, 6.025, 6.047]], "O": [[2.634, 6.328, 1.148], [7.706, 0.475, 8.143], [7.178, 3.099, 1.642], [0.208, 1.416, 2.324], [4.135, 4.071, 5.773], [3.796, 3.955, 0.114], [0.497, 9.821, 0.901], [6.098, 7.059, 3.852], [8.249, 8.007, 2.107], [3.589, 7.819, 4.716], [4.565, 10.364, 9.735], [5.815, 10.138, 5.318], [9.873, 3.861, 1.632], [10.271, 2.734, 10.081], [0.949, 7.463, 5.077], [3.966, 5.009, 8.176], [7.897, 8.152, 5.986], [5.259, 8.607, 1.171], [7.922, 5.513, 2.601], [5.679, 0.279, 2.877], [5.069, 3.595, 3.306], [7.017, 7.022, 10.511], [7.485, 5.716, 7.651], [10.542, 6.657, 2.081], [3.039, 0.284, 1.782], [1.673, 5.769, 7.011], [7.764, 2.301, 10.069], [9.873, 3.616, 7.397], [9.124, 6.822, 4.37], [2.905, 5.623, 3.931], [0.039, 0.854, 8.093], [4.729, 2.441, 8.195], [6.93, 10.161, 10.645], [1.615, 9.403, 9.141], [1.541, 4.021, 1.615], [5.261, 9.317, 7.635], [5.286, 1.855, 0.286], [5.265, 5.384, 1.456], [9.738, 5.474, 10.043], [1.686, 4.411, 9.495], [9.855, 7.233, 7.44], [0.53, 9.427, 6.638], [2.383, 10.384, 4.71], [4.07, 7.738, 9.494], [1.874, 2.67, 7.123], [7.192, 2.788, 7.7], [0.481, 4.33, 4.926], [1.889, 8.499, 2.408], [0.319, 1.527, 4.891], [9.497, 0.49, 10.312], [7.585, 8.51, 8.527], [6.933, 4.426, 5.377], [1.474, 6.97, 9.561], [8.501, 0.418, 2.142], [2.656, 3.017, 3.652], [5.384, 6.382, 6.461], [9.724, 8.135, 10.365], [3.045, 8.083, 7.111], [9.122, 2.856, 3.652], [4.552, 1.597, 4.964], [6.184, 4.369, 9.6], [3.05, 0.026, 7.241], [10.302, 9.694, 3.748], [7.177, 1.67, 4.451], [8.751, 10.428, 5.693], [2.087, 1.383, 9.865]], "Si": [[4.049, 3.072, 4.494], [5.837, 0.792, 4.357], [9.06, 6.695, 2.755]], "Ti": [[0.722, 4.137, 6.66], [5.768, 3.747, 0.475], [3.436, 9.417, 8.642], [0.206, 4.304, 0.085], [2.094, 7.292, 3.754], [0.681, 0.282, 9.822]]}}, "run_times": ["melt and quench on the learned potential PET-MAD-S 1.6 (with VASP's single points, to correct its pressure), 6 runs (99 to 102 atoms): 3,633 to 9,585 s each on 4 vCPUs (AMD EPYC, Intel Xeon).", "r²SCAN+rVV10 relaxation in VASP, 6 runs (99 to 102 atoms): 624 to 1,698 s each on 16 vCPUs (AMD EPYC).", "r²SCAN response to a field in VASP, 4 runs (99 to 102 atoms): 1,945 to 2,743 s each on 16 vCPUs (AMD EPYC).", "r²SCAN+rVV10 force constants in VASP, 4 runs (99 to 102 atoms): 998 to 2,380 s each on 16 vCPUs (AMD EPYC).", "r²SCAN+rVV10 elastic constants in VASP, 6 runs (99 to 102 atoms): 1,364 to 2,840 s each on 16 vCPUs (AMD EPYC, Intel Xeon).", "HSE06 levels in VASP, 4 runs (99 to 102 atoms): 285 to 321 s each on 16 vCPUs (AMD EPYC).", "r²SCAN optical spectrum in VASP, 4 runs (99 to 102 atoms): 704 to 958 s each on 16 vCPUs (AMD EPYC, Intel Xeon)."]}